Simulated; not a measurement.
{"formula": "Hf2TeS6", "space_group": "C2/m", "property": "Seebeck coefficient against doping and temperature", "of": {"carriers": "electrons"}, "method": {"name": "Boltzmann equation at a constant relaxation time, on r²SCAN's bands with spin–orbit coupling and without rVV10", "program": "The DFT code and BoltzTraP2 26.3.1", "known_error": "In our only tests with gaps over 1 eV in r²SCAN, on three oxides and TiCoSb, whose gaps reach 2.2 eV, it fell short of all 14 measured coefficients, typically by a third."}, "notes": ["BoltzTraP2 interpolated the bands from 338 k-points that symmetry leaves distinct, and misses further points near the edges by about 1 meV.", "Each mass is that of one parabolic band with as many electrons and the same conductivity or Seebeck coefficient.", "While one sign of carrier conducts, the coefficient depends on how the relaxation time changes with energy, and not on its length. The second set of values has scattering in proportion to the density of states, which in doped crystals missed measurements by more, nearly always falling short, and sometimes had the wrong sign.", "Doping only moves the Fermi level in the static crystal's bands, which is crude at 10²¹ per cm³. Phonon drag and polarons are left out, and whether the crystal can be so doped or so heated isn't calculated.", "The remaining notes are on the crystal's structure and ground state.", "The gap in r²SCAN+rVV10 is typically 20 to 30% too narrow, by our tests."], "caution": "Some of these results are doubtful; see the notes after them.", "values": {"net_doping_per_cm3": [1e+18, 1e+19, 1e+20, 1e+21], "seebeck_coefficient_microvolt_per_K": {"300 K": [-521, -323, -129, -42], "600 K": [-588, -390, -196, -79], "900 K": [-644, -448, -256, -115]}, "seebeck_coefficient_with_scattering_by_density_of_states_microvolt_per_K": {"300 K": [-509, -311, -120, 50], "600 K": [-565, -366, -168, 26], "900 K": [-597, -399, -201, -10]}, "seebeck_coefficient_by_axis_microvolt_per_K": {"best conducting": {"300 K": [-522, -324, -131, -33], "600 K": [-590, -392, -197, -70], "900 K": [-643, -447, -253, -108]}, "second": {"300 K": [-517, -319, -124, -45], "600 K": [-579, -381, -185, -78], "900 K": [-628, -434, -240, -115]}, "third": {"300 K": [-486, -292, -136, -150], "600 K": [-903, -707, -523, -188], "900 K": [-867, -698, -489, -198]}}, "conductivity_over_relaxation_time_1e18_per_ohm_m_s": {"300 K": [0.047, 0.47, 4.6, 32], "600 K": [0.044, 0.44, 4.3, 29], "900 K": [0.038, 0.37, 3.6, 25]}, "conductivity_over_relaxation_time_by_axis_1e18_per_ohm_m_s": {"best conducting": {"300 K": [0.1, 1.0, 10, 69], "600 K": [0.096, 0.96, 9.4, 62], "900 K": [0.083, 0.82, 7.9, 54]}, "second": {"300 K": [0.039, 0.39, 3.7, 21], "600 K": [0.035, 0.35, 3.3, 19], "900 K": [0.028, 0.28, 2.6, 17]}, "third": {"300 K": [0.00026, 0.0025, 0.019, 4.8], "600 K": [0.00065, 0.0066, 0.084, 4.9], "900 K": [0.0023, 0.023, 0.26, 4.9]}}, "undoped_seebeck_coefficient_microvolt_per_K": {"900 K": -279}, "undoped_seebeck_coefficient_with_scattering_by_density_of_states_microvolt_per_K": {"900 K": -621}, "undoped_seebeck_coefficient_by_axis_microvolt_per_K": {"best conducting": {"900 K": -515}, "second": {"900 K": 26}, "third": {"900 K": 404}}, "undoped_conductivity_over_relaxation_time_1e18_per_ohm_m_s": {"900 K": 0.0029}, "undoped_conductivity_over_relaxation_time_by_axis_1e18_per_ohm_m_s": {"best conducting": {"900 K": 0.0054}, "second": {"900 K": 0.0027}, "third": {"900 K": 0.00063}}, "undoped_carriers_of_each_sign_per_cm3": {"900 K": 5.2e+16}, "fermi_level_above_the_conduction_band_bottom_eV": {"300 K": [-0.1, -0.04, 0.04, 0.29], "600 K": [-0.25, -0.13, 0.01, 0.25], "900 K": [-0.42, -0.24, -0.05, 0.21]}, "conductivity_mass_in_electron_masses": {"300 K": [0.59, 0.6, 0.61, 0.89], "600 K": [0.64, 0.64, 0.66, 0.98], "900 K": [0.75, 0.75, 0.78, 1.1]}, "seebeck_mass_in_electron_masses": {"300 K": [1.2, 1.2, 1.1, 1.4], "600 K": [1.0, 1.0, 1.0, 1.4], "900 K": [1.1, 1.1, 1.1, 1.4]}, "highest_power_factor_over_relaxation_time_1e10_W_per_m_K2_s": {"300 K": 8.1, "600 K": 18, "900 K": 34}, "doping_at_that_power_factor_per_cm3": {"300 K": 6e+19, "600 K": 1e+21, "900 K": 1e+21}, "seebeck_coefficient_at_that_power_factor_microvolt_per_K": {"300 K": -166, "600 K": -79, "900 K": -115}, "with_a_coefficient_of_at_least_100_microvolt_per_K": {"highest_power_factor_over_relaxation_time_1e10_W_per_m_K2_s": {"600 K": 17}, "doping_at_that_power_factor_per_cm3": {"600 K": 2e+20}, "seebeck_coefficient_at_that_power_factor_microvolt_per_K": {"600 K": -160}}, "gap_of_these_bands_eV": 1.36}, "structure": {"cell": {"a": 16.123, "b": 3.676, "c": 7.354, "beta": 102.36}, "sites": [["Hf", "4i", 0.3307, 0, 0.6625], ["Te", "2a", 0, 0, 0], ["S", "4i", 0.1673, 0, 0.0951], ["S", "4i", 0.1698, 0, 0.5785], ["S", "4i", 0.4932, 0, 0.7389]], "relaxed_in": "r²SCAN+rVV10", "starting_structure": "a calculated one from the Alexandria database"}, "ground_state": {"method": "r²SCAN+rVV10", "program": "dft", "energy_above_hull_meV_per_atom": 71, "magnetic_order": "none"}, "notes_on_the_results": {"notes": ["The bands have a gap of 1.36 eV, against a gap of 1.37 eV without spin–orbit coupling.", "Within 0.3 eV of their bottom, the conduction bands have minima at the zone-boundary point k = (1, 0, 0) (one valley) and at a point near k = (0.06, 0.41, −0.02) (2 valleys, 0.26 eV higher). Here k is in the reciprocal axes of the conventional cell. Valleys with a barrier of under 15 meV between them count as one.", "The undoped values hang on the gap, and the coefficient above all on the assumption that electrons and holes have the same relaxation time. At 900 K they hold only for a perfect crystal, since a real one's defects can outnumber so few carriers. At 300 and 600 K the gap is too wide for the sums to give them.", "The values without an axis are for grains of all orientations side by side. In so low a symmetry the axes are the conductivity's principal ones, which are found anew at each doping and temperature. It can conduct under 5% as well along the third as it does at best, so the coefficient there is of little use, and a few carriers of the other sign can set it.", "The highest power factor is sought among the dopings of 10¹⁷ to 10²¹ per cm³ that give the coefficient the carriers' own sign, and leave the Fermi level within 0.5 eV of the gap. At 600 and 900 K it is still rising at one of those limits. At 600 K its coefficient is under 100 μV/K in size, so the carriers' own conduction of heat would leave a poor thermoelectric."]}, "run_times": {"this_property": ["r²SCAN single point, 2 runs (9 atoms): 9 s (36 k-points) and 13 s (200 k-points) on 4 vCPUs (AMD EPYC).", "r²SCAN single point with band energies, 3 runs (9 atoms, 36 k-points): from 11 s (bands at 25 k-points) to 22 s (bands at 110 k-points) on 4 vCPUs (AMD EPYC), summing to 48 s.", "r²SCAN+SOC single point with band energies, 3 runs (9 atoms, 36 k-points): from 24 s (bands at 58 k-points) to 55 s (bands at 201 k-points) on 16 vCPUs, summing to 2.0 min.", "BoltzTraP2, band interpolation and Boltzmann transport (9 atoms, 9 bands, 338 irreducible k-points): 5 s on 4 vCPUs (AMD EPYC).", "BoltzTraP2, band interpolation and search for valleys (9 atoms, 9 bands, 338 irreducible k-points): 4 s on 4 vCPUs (AMD EPYC).", "Together these used 37 vCPU-minutes."]}}